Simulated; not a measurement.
{"formula": "YFeSn3", "space_group": "Amm2", "property": "magnetic ground state among collinear orders", "method": {"name": "r²SCAN", "program": "dft", "known_error": "On metals of V to Ni other than oxides and halides in our tests, it told rightly whether a magnet has a net moment or is an antiferromagnet in 82 of 96, made strong magnets' net moments 14% too large on average, and gave moments to 13 of 22 that have no magnetic order. Its competing phases and elements may have used any of our builds. Put on one zero, their energies agreed within 0.13 meV per atom in nine of ten, but about one magnetic run in fifty ended in another state."}, "notes": ["The moments are spins alone, and a site's is that within a sphere whose radius is about 0.4 of its atom's shortest bond.", "The values with spin–orbit coupling rest on a further run, with no atom moved and the spins started along c. All the others leave it out.", "r²SCAN puts the magnetic metals Cr, Fe and Co too low in energy beside many of their compounds, so one that has been made can seem unstable, most of all where that element is among its competing phases. r²SCAN puts grey tin, the reference for Sn, about 0.1 eV per atom too far below white tin, the metal (against the real difference in Mehl et al., arXiv:2010.07168). So a metal's formation energy can be about 0.1 eV too high for each Sn atom, as our fit to measured intermetallics also finds, with a wide scatter. That changes its energy above the hull only where elemental Sn is a competing phase.", "Plain r²SCAN's moments in the antiferromagnetic metals that we tested were about right where the measured ones are large, but 1 to 2 μB too high where those are about 2 μB or less. Plain r²SCAN also gives moments, small or large, to many metals that have no magnetic order."], "structure": {"cell": {"a": 4.478, "b": 4.474, "c": 12.031}, "sites": [["Y", "2a", 0, 0, 0], ["Fe", "2a", 0, 0, 0.3218], ["Sn", "2a", 0, 0, 0.7093], ["Sn", "2b", 0.5, 0, 0.1903], ["Sn", "2b", 0.5, 0, 0.4413]], "relaxed_in": "r²SCAN", "starting_structure": "a guess, made by putting other elements into a known structure and scaling its cell"}, "values": {"magnetic_order": "antiferromagnetic", "kind_of_order_is_decided_in_this_method": true, "net_moment_μB_per_formula_unit": 0.0, "site_moments_μB": {"Y": [0.06, -0.06], "Fe": [2.58, -2.58]}, "with_spin_orbit": {"sizes_of_spin_moments_μB": {"Fe": 2.57}}, "without_it_on_the_same_k_points": {"sizes_of_spin_moments_μB": {"Fe": 2.57}}}, "ground_state": {"method": "r²SCAN", "program": "dft", "energy_above_hull_meV_per_atom": 171}, "notes_on_the_results": {"notes": ["The crystal's relaxation began in space group I4mm with 5 atoms in the primitive cell, and didn't keep that symmetry.", "Spins are opposed in half of the Fe–Fe pairs at 4.48 Å and in all at 6.33 Å. The spins form alternating (100) layers, 4.5 Å apart. In the usual tetragonal axes of the undistorted crystal, they are (101) layers.", "This is the lowest state found from 18 collinear starts. With the two compared states relaxed and with the full k-points, this state lies 67 meV per Fe below parallel spins.", "Parallel spins gain 317 meV per Fe by a distortion that changes the crystal's symmetry, to which an opposed order led, and the comparison allows for that."]}}